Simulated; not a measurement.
{"property": "hyperfine couplings of a paramagnetic defect, as ESR and ENDOR would see them", "host": "wurtzite GaN", "formula": "GaN", "defect": "Cd on a site of Ga next to Cd on a site of Ga", "symbol": "Cd_Ga–Cd_Ga", "charge": -1, "spin_S": "1/2", "method": "Every coupling is calculated by DFT, and not measured, in the plane-wave PAW program VASP 6.6.1 (a patched build), with the tensors as in Szász, Hornos, Marsman and Gali (Phys. Rev. B 88, 075202). Each is under its method's name: the screened hybrid HSE06; DD-PBE0, an unscreened hybrid with a share of 1/ε∞ = 0.184 of exact exchange (with ε∞ from r²SCAN in our DFT code); the meta-GGA r²SCAN; or the GGA PBEsol. With less exact exchange a trapped carrier tends to spread further. The cell has 156 sites, on r²SCAN's lattice from our DFT code, with the Γ point alone, a cutoff of 405 eV and the PAW files Cd_GW, Ga_d_GW and N. The starting structure and the spin came from an earlier search over sites, shapes and spins, in r²SCAN and HSE06 in our DFT code. HSE06 relaxed it at that spin, aiming at forces under 0.05 eV/Å. Each method was then made self-consistent at that one structure and spin, from HSE06's orbitals. To show the one k-point's error, which is probably smaller in the hybrids, PBEsol was also run on a 2×2×2 Monkhorst–Pack mesh. The contact term includes VASP's perturbative term for the core's polarisation at N, which VASP finds with a GGA's potential in every method. It leaves out the frozen core's polarisation at Cd and Ga. The calculation is scalar-relativistic, with no spin–orbit coupling, and so has no g shift and no orbital term. It has no vibrations either. Nuclear spins, moments and abundances are from EasySpin's table, after Stone (IAEA INDC(NDS)-0658 and 0650).", "lab_check": "For nuclei other than transition-metal guests' own, the method passed its check against 73 measured couplings of 45 centres: HSE06's median error in a coupling's size was 7%, with 65 within 30%. DD-PBE0's was 7%, r²SCAN's 10% and PBEsol's 19%. HSE06's median error in 16 measured quadrupole couplings' sizes was 8%, and 58 of 71 centres had the point group of their source's model. Signs weren't checked, and many of the measured values were read from abstracts or from others' tables. Another 8 measured centres have no finished calculation.", "known_error": "In tests in HSE06 on a few centres, the largest coupling of the atom with the most spin changed by up to 7% in a cell twice as large (5 centres, in SiC, AlN, Si₃N₄ and HfO₂), by up to 3% with a higher cutoff and finer grids (9 centres), and by under 1% when relaxed further (10). In the first two of those tests, weaker couplings changed by up to 11% and 6%. All of those were at the Γ point. For five more centres in smaller cells of InGaZnO₄, In₂O₃ and ZnO, three of them at a mean-value point, the higher cutoff and finer grids changed none by over 4%. In narrower gaps the spin reaches further, and the errors are larger: for Se⁺ in Si, in PBEsol, 512 sites on a mesh changed the nearest Si's coupling by about 20%, and a weaker one by over a factor of two. Each PAW file was tested on a few small radicals or free ions, against all-electron X2C in PySCF in the same functional, with the coupling's operator by our own code. Each isotope below has VASP's error in a for the worst test with s-like spin, and for the worst with pure p or d spin, whose a comes from polarisation alone, where there was such a test. Those errors are percentages of the all-electron HSE06 value, and a positive one lies on the side away from zero. With p or d spin, much of r²SCAN's and PBEsol's difference from HSE06 in a is this error in the core's treatment, so b and the atoms' spins compare the functionals more fairly. The field gradients weren't tested in that way. Quadrupole couplings of B, Zn, Ga, Ge and In may be somewhat off. Searching 61 defects again, with three times the random moves, found a lower state at 7 of their 183 stable charges (4%).", "definitions": "Couplings are for H = S·A·I, with the state's whole spin S, and include the sign of the isotope's magnetic moment. The isotropic part a is the contact term. The axial part b is half of the dipolar principal value of largest size, so an axial tensor has a + 2b along its axis and a − b across it. At g = 2, 28.0 MHz splits a line by 1 mT. Vzz is the electric field gradient's principal value of largest size, and η is |Vxx − Vyy|/|Vzz|. In the methods other than HSE06, b and Vzz are from the principal values whose axes lie nearest to HSE06's. An atom's spin is the net spin, in electrons, of all the space that is nearer to it than to any other atom, so a vacancy's is shared among its neighbours. The parts by angular momentum are those within its PAW sphere, which misses much of a diffuse orbital and can take in some of a neighbour's. Places are in Å from the defect's middle. They and the axes are in the Cartesian frame of the primitive cell below. A small v is a vacancy.", "structure_in_HSE06": {"in_words": "One Cd lies on a 4-fold site of Ga, with 4 N at 2.15 to 2.19 Å. One Cd lies on a 4-fold site of Ga, with 4 N at 2.15 to 2.19 Å. Those two atoms are 3.18 Å apart.", "atoms_as_element_x_y_z_spin": ["Cd -0.79 0.46 -1.30 0.03", "Cd 0.79 -0.46 1.30 0.03", "N 0.97 -0.56 -1.98 0.01", "N 0.74 -2.49 0.60 0.00", "N 2.53 0.60 0.60 0.00", "N -2.61 -0.53 -1.96 0.05", "N -0.84 2.52 -1.96 0.05", "N 0.72 -0.42 3.47 0.11", "N -1.07 0.61 0.87 0.61"]}, "spin_on_all_atoms_by_element": {"HSE06": {"Cd": 0.06, "Ga": -0.02, "N": 0.96}, "DD-PBE0": {"Cd": 0.06, "Ga": -0.01, "N": 0.95}, "r²SCAN": {"Cd": 0.06, "Ga": -0.02, "N": 0.95}, "PBEsol": {"Cd": 0.07, "Ga": 0.01, "N": 0.92}, "PBEsol on the mesh": {"Cd": 0.08, "Ga": 0.01, "N": 0.91}}, "isotopes": {"¹¹¹Cd": {"I": "1/2", "γ/2π_MHz/T": -9.069, "natural_abundance_percent": 12.8, "tests_on_radicals": {"with s-like spin": {"all_electron_a_in_HSE06_MHz": -3658, "VASP's_error_percent": {"HSE06": -2, "r²SCAN": -4, "PBEsol": 2}}, "VASP's_error_in_b_in_HSE06_percent": 3}}, "⁶⁹Ga": {"I": "3/2", "γ/2π_MHz/T": 10.248, "Q_barn": 0.171, "natural_abundance_percent": 60.108, "tests_on_radicals": {"with s-like spin": {"all_electron_a_in_HSE06_MHz": 1783, "VASP's_error_percent": {"HSE06": -1, "r²SCAN": -3, "PBEsol": 0}}, "with pure p spin": {"all_electron_a_in_HSE06_MHz": -310, "VASP's_error_percent": {"HSE06": 22, "r²SCAN": 31, "PBEsol": 5}}, "VASP's_error_in_b_in_HSE06_percent": -2}}, "¹⁴N": {"I": "1", "γ/2π_MHz/T": 3.078, "Q_barn": 0.02044, "natural_abundance_percent": 99.632, "tests_on_radicals": {"with s-like spin": {"all_electron_a_in_HSE06_MHz": 127, "VASP's_error_percent": {"HSE06": 2, "r²SCAN": 13, "PBEsol": 5}}, "with pure p spin": {"all_electron_a_in_HSE06_MHz": 26.2, "VASP's_error_percent": {"HSE06": 6, "r²SCAN": 67, "PBEsol": 22}}, "VASP's_error_in_b_in_HSE06_percent": 3}}}, "about_the_shells": "No symmetry was imposed on the runs. The approximate point group has those of the crystal's operations that keep the nearby atoms within 0.07 Å (0.2 Å in a flexible network, if its bonds match), and the main spins and their couplings within 15%, in HSE06 or on a mesh if one was run. Spins and tensors are averaged over it, since the supercell and its k-point often have less symmetry than the defect. Where they split like nuclei by more than that, the group found is too low. A shell is the nuclei of one element that lie about as far from the defect's middle and whose principal values match within about 5% of the largest, by symmetry or by chance. Its values are their mean, and its place, neighbours and axis are those of one of them. Only the defect's own atoms, those with the most spin and the most strongly coupled are given, and none that lies nearly as close to the defect's image in the next cell. The values are for one frozen structure, whose spin can be gathered on fewer atoms than ESR finds. A real centre that hops or tunnels between like distortions shows their average, and one on another of the host's sites may differ.", "approximate_point_group": "Cs", "shells": [{"nucleus": "¹¹¹Cd", "count": 1, "role": "the defect's own", "place_Å": "0.79 -0.46 1.30", "from_the_nearest_atom_with_the_most_spin_Å": 2.19, "neighbours": "4 N at 2.15 to 2.19 Å", "spin_on_each_atom": {"HSE06": 0.03, "DD-PBE0": 0.032, "r²SCAN": 0.032, "PBEsol": 0.037, "PBEsol on the mesh": 0.039}, "spin_in_its_sphere_in_HSE06": {"s": -0.01, "p": 0.013, "d": 0.032, "f": 0.003}, "isotropic_a_MHz": {"HSE06": 258, "DD-PBE0": 242, "r²SCAN": 226, "PBEsol": 129, "PBEsol on the mesh": 134}, "axial_b_MHz": {"HSE06": -29.7, "DD-PBE0": -29.0, "r²SCAN": -26.5, "PBEsol": -24.3, "PBEsol on the mesh": -25.5}, "principal_values_in_HSE06_MHz": [300, 276, 199], "axis_of_b_in_HSE06": "0.79 -0.46 0.40"}, {"nucleus": "¹¹¹Cd", "count": 1, "role": "the defect's own", "place_Å": "-0.79 0.46 -1.30", "from_the_nearest_atom_with_the_most_spin_Å": 2.19, "neighbours": "4 N at 2.15 to 2.19 Å", "spin_on_each_atom": {"HSE06": 0.03, "DD-PBE0": 0.032, "r²SCAN": 0.032, "PBEsol": 0.037, "PBEsol on the mesh": 0.039}, "spin_in_its_sphere_in_HSE06": {"s": -0.009, "p": 0.011, "d": 0.034, "f": 0.003}, "isotropic_a_MHz": {"HSE06": 249, "DD-PBE0": 237, "r²SCAN": 223, "PBEsol": 137, "PBEsol on the mesh": 140}, "axial_b_MHz": {"HSE06": -27.3, "DD-PBE0": -25.6, "r²SCAN": -21.2, "PBEsol": -15.8, "PBEsol on the mesh": -16.2}, "principal_values_in_HSE06_MHz": [277, 276, 195], "axis_of_b_in_HSE06": "-0.09 0.05 0.99"}, {"nucleus": "⁶⁹Ga", "count": 2, "place_Å": "-0.87 2.43 1.38", "from_the_nearest_atom_with_the_most_spin_Å": 1.89, "neighbours": "4 N at 1.89 to 1.95 Å", "spin_on_each_atom": {"HSE06": -0.005, "DD-PBE0": -0.004, "r²SCAN": -0.005, "PBEsol": -0.001, "PBEsol on the mesh": -0.001}, "spin_in_its_sphere_in_HSE06": {"s": -0.005, "p": -0.01, "d": 0.008}, "isotropic_a_MHz": {"HSE06": -82.4, "DD-PBE0": -75.6, "r²SCAN": -75.3, "PBEsol": -52.5, "PBEsol on the mesh": -53.0}, "axial_b_MHz": {"HSE06": -1.45, "DD-PBE0": -1.46, "r²SCAN": -1.7, "PBEsol": -1.69, "PBEsol on the mesh": -1.6}, "principal_values_in_HSE06_MHz": [-85.3, -81.5, -80.4], "axis_of_b_in_HSE06": "0.59 0.80 -0.11", "quadrupole_coupling_eQVzz/h_MHz": {"HSE06": 8.14, "DD-PBE0": 8.08, "r²SCAN": 8.04, "PBEsol": 8.14, "PBEsol on the mesh": 8.14}, "η_in_HSE06": 0.89}, {"nucleus": "¹⁴N", "count": 1, "role": "the one with the most spin in HSE06", "place_Å": "-1.07 0.61 0.87", "neighbours": "2 Ga at 1.89 Å and 2 Cd at 2.19 Å", "spin_on_each_atom": {"HSE06": 0.61, "DD-PBE0": 0.562, "r²SCAN": 0.5, "PBEsol": 0.377, "PBEsol on the mesh": 0.394}, "spin_in_its_sphere_in_HSE06": {"s": 0.016, "p": 0.409}, "isotropic_a_MHz": {"HSE06": 21.9, "DD-PBE0": 19.0, "r²SCAN": 34.2, "PBEsol": 11.7, "PBEsol on the mesh": 12.1}, "core's_part_of_a_in_HSE06_MHz": -29.9, "axial_b_MHz": {"HSE06": 29.1, "DD-PBE0": 27.0, "r²SCAN": 24.4, "PBEsol": 17.8, "PBEsol on the mesh": 18.5}, "principal_values_in_HSE06_MHz": [80.1, -7.5, -6.89], "axis_of_b_in_HSE06": "0.52 -0.30 0.80", "quadrupole_coupling_eQVzz/h_MHz": {"HSE06": 4.26, "DD-PBE0": 3.87, "r²SCAN": 3.27, "PBEsol": 2.26, "PBEsol on the mesh": 2.39}, "η_in_HSE06": 0.26}, {"nucleus": "¹⁴N", "count": 1, "place_Å": "0.72 -0.42 3.47", "from_the_nearest_atom_with_the_most_spin_Å": 3.32, "neighbours": "3 Ga at 1.90 to 1.92 Å and 1 Cd at 2.17 Å", "spin_on_each_atom": {"HSE06": 0.11, "DD-PBE0": 0.116, "r²SCAN": 0.118, "PBEsol": 0.115, "PBEsol on the mesh": 0.119}, "spin_in_its_sphere_in_HSE06": {"s": 0.004, "p": 0.08}, "isotropic_a_MHz": {"HSE06": 8.11, "DD-PBE0": 7.46, "r²SCAN": 10.1, "PBEsol": 5.93, "PBEsol on the mesh": 6.18}, "core's_part_of_a_in_HSE06_MHz": -5.92, "axial_b_MHz": {"HSE06": 5.82, "DD-PBE0": 6.1, "r²SCAN": 6.14, "PBEsol": 5.71, "PBEsol on the mesh": 5.85}, "principal_values_in_HSE06_MHz": [19.8, 2.33, 2.26], "axis_of_b_in_HSE06": "0.24 -0.14 0.96", "quadrupole_coupling_eQVzz/h_MHz": {"HSE06": 0.34, "DD-PBE0": 0.33, "r²SCAN": 0.3, "PBEsol": 0.26, "PBEsol on the mesh": 0.24}, "η_in_HSE06": 0.99}, {"nucleus": "⁶⁹Ga", "count": 2, "place_Å": "2.34 0.50 3.94", "from_the_nearest_atom_with_the_most_spin_Å": 4.59, "neighbours": "4 N at 1.92 to 1.96 Å", "spin_on_each_atom": {"HSE06": 0.0, "DD-PBE0": 0.0, "r²SCAN": 0.0, "PBEsol": 0.001, "PBEsol on the mesh": 0.001}, "spin_in_its_sphere_in_HSE06": {"s": -0.001, "d": 0.002}, "isotropic_a_MHz": {"HSE06": -18.3, "DD-PBE0": -18.8, "r²SCAN": -22.6, "PBEsol": -17.4, "PBEsol on the mesh": -15.7}, "axial_b_MHz": {"HSE06": 0.84, "DD-PBE0": 0.91, "r²SCAN": 0.81, "PBEsol": 0.92, "PBEsol on the mesh": 0.91}, "principal_values_in_HSE06_MHz": [-19.4, -18.9, -16.6], "axis_of_b_in_HSE06": "0.81 0.58 0.05", "quadrupole_coupling_eQVzz/h_MHz": {"HSE06": -8.49, "DD-PBE0": -8.39, "r²SCAN": -8.39, "PBEsol": -8.48, "PBEsol on the mesh": -8.46}, "η_in_HSE06": 0.3}, {"nucleus": "⁶⁹Ga", "count": 1, "place_Å": "-0.88 0.50 3.94", "from_the_nearest_atom_with_the_most_spin_Å": 3.09, "neighbours": "4 N at 1.90 to 1.96 Å", "spin_on_each_atom": {"HSE06": -0.004, "DD-PBE0": -0.003, "r²SCAN": -0.003, "PBEsol": -0.002, "PBEsol on the mesh": -0.002}, "spin_in_its_sphere_in_HSE06": {"s": -0.001, "p": -0.002, "d": -0.001}, "isotropic_a_MHz": {"HSE06": -13.3, "DD-PBE0": -14.1, "r²SCAN": -17.3, "PBEsol": -16.2, "PBEsol on the mesh": -16.7}, "axial_b_MHz": {"HSE06": -0.34, "DD-PBE0": -0.32, "r²SCAN": -0.4, "PBEsol": -0.33, "PBEsol on the mesh": -0.31}, "principal_values_in_HSE06_MHz": [-14.0, -13.0, -12.8], "axis_of_b_in_HSE06": "0.82 -0.47 -0.31", "quadrupole_coupling_eQVzz/h_MHz": {"HSE06": -9.95, "DD-PBE0": -9.82, "r²SCAN": -9.8, "PBEsol": -9.71, "PBEsol on the mesh": -9.58}, "η_in_HSE06": 0.15}, {"nucleus": "⁶⁹Ga", "count": 2, "place_Å": "-0.83 2.35 -3.86", "from_the_nearest_atom_with_the_most_spin_Å": 5.04, "neighbours": "4 N at 1.92 to 1.96 Å", "spin_on_each_atom": {"HSE06": 0.001, "DD-PBE0": 0.001, "r²SCAN": 0.001, "PBEsol": 0.002, "PBEsol on the mesh": 0.002}, "spin_in_its_sphere_in_HSE06": {"d": 0.001}, "isotropic_a_MHz": {"HSE06": -10.2, "DD-PBE0": -10.7, "r²SCAN": -13.9, "PBEsol": -10.8, "PBEsol on the mesh": -8.78}, "axial_b_MHz": {"HSE06": 1.06, "DD-PBE0": 1.14, "r²SCAN": 1.12, "PBEsol": 1.17, "PBEsol on the mesh": 1.06}, "principal_values_in_HSE06_MHz": [-11.3, -11.1, -8.06], "axis_of_b_in_HSE06": "0.01 0.30 0.95", "quadrupole_coupling_eQVzz/h_MHz": {"HSE06": -6.71, "DD-PBE0": -6.66, "r²SCAN": -6.52, "PBEsol": -6.83, "PBEsol on the mesh": -6.68}, "η_in_HSE06": 0.58}], "agreement_between_methods": {"about": "Each is against HSE06. The overlap is 1 − Σ|s − s′|/Σ(|s| + |s′|) over all atoms, and is 1 where their spins are the same. The counts and the mean are over the shells above that have a principal value of 5 MHz or more in HSE06, and the mean is of the changes' sizes, in the principal value whose axis lies nearest to that of HSE06's largest.", "DD-PBE0": {"overlap_of_the_atoms'_spins": 0.95, "shells_with_the_same_sign_of_a": "8 of 8", "same_strongest_shell": true, "mean_change_in_the_largest_principal_value_percent": 5}, "r²SCAN": {"overlap_of_the_atoms'_spins": 0.89, "shells_with_the_same_sign_of_a": "8 of 8", "same_strongest_shell": true, "mean_change_in_the_largest_principal_value_percent": 17}, "PBEsol": {"overlap_of_the_atoms'_spins": 0.77, "shells_with_the_same_sign_of_a": "8 of 8", "same_strongest_shell": true, "mean_change_in_the_largest_principal_value_percent": 26}}, "host_crystal": {"space_group": "P6_3mc", "primitive_cell_Å": ["3.1839 0.0000 0.0000", "-1.5920 2.7574 0.0000", "0.0000 0.0000 5.1846"], "supercell_matrix": [[3, -1, 1], [-2, -3, 2], [1, -2, -2]], "nearest_image_Å": 12.6}, "run_times": ["a rough start in PBEsol or PBEsol+U, an HSE06 relaxation, and the couplings in HSE06 and then in the three other methods, and in PBEsol on a mesh, in VASP (156 atoms): 9,777 s on 32 vCPUs (AMD EPYC)."]}